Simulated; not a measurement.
{"formula": "Cs3Er2Br9", "space_group": "R-3c", "property": "dielectric response", "method": {"name": "r²SCAN perturbation theory for the field, and r²SCAN+rVV10 finite displacements for the vibrations, at 0 K", "program": "our DFT code", "known_error": "In our tests against measurements, in r²SCAN, electronic permittivities of main-group and closed-shell compounds were typically 4% too high (65 crystals), and static ones under 20 were 4% off (85, mostly measured at room temperature), but no tested crystal had 4f in the core without being an oxide."}, "notes": ["The indices and the reflectance, at normal incidence, hold well below the gap and above the vibrations, and the polarisability is by Clausius and Mossotti's relation. A single permittivity is a mean over directions, and the single index and the reflectance follow from the mean electronic permittivity. The principal indices are listed lowest first, and the birefringence is their spread.", "Tensors have x along a and y in the plane of a and b, and a Born tensor is that of the atom at its site's listed position, with a row for each direction of the field. An element's sites are numbered in the structure's order.", "The listed frequencies are harmonic, at Γ and transverse, with each degenerate set given once. Stability away from Γ wasn't calculated.", "The remaining notes are on the crystal's structure and ground state.", "Er is calculated as trivalent, with its 4f electrons held in the core, so their moment and levels are left out. Its PAW file is pslibrary's, regenerated with an added f projector that was set by agreement with VASP.", "The gap in r²SCAN+rVV10 is usually too narrow, but the 4f levels that are left out, above all Pr's and Tb's, can really lie inside a wide gap, and make the real one narrower still."], "caution": "The crystal's structure or ground state is in some doubt; see the notes after the results.", "structure": {"cell": {"a": 13.442, "c": 19.081}, "sites": [["Cs", "18e", 0.3384, 0, 0.25], ["Er", "12c", 0, 0, 0.1501], ["Br", "18e", 0.8413, 0, 0.25], ["Br", "36f", 0.0058, 0.1786, 0.415]], "relaxed_in": "r²SCAN+rVV10", "starting_structure": "a measured one from the Crystallography Open Database"}, "values": {"static_permittivity": 6.71, "electronic_permittivity": 3.13, "ionic_permittivity": 3.58, "refractive_index": 1.77, "principal_refractive_indices": [1.766, 1.769, 1.769], "birefringence": 0.003, "reflectance_below_the_gap": 0.077, "electronic_polarisability_Å3_per_formula_unit": 49.3, "static_permittivity_tensor": [[6.7, 0, 0], [0, 6.7, 0], [0, 0, 6.71]], "electronic_permittivity_tensor": [[3.13, 0, 0], [0, 3.13, 0], [0, 0, 3.12]], "born_charges_e": [{"site": "Cs", "mean": 1.38, "tensor": [[1.39, 0, 0], [0, 1.41, 0.02], [0, -0.03, 1.33]]}, {"site": "Er", "mean": 3.2, "tensor": [[3.11, -0.01, 0], [0.01, 3.11, 0], [0, 0, 3.39]]}, {"site": "Br1", "mean": -1.18, "tensor": [[-1.41, 0, 0], [0, -0.7, 0], [0, 0, -1.44]]}, {"site": "Br2", "mean": -1.16, "tensor": [[-0.98, 0.32, 0.22], [0.32, -1.43, -0.41], [0.28, -0.51, -1.08]]}], "infrared_active_frequencies_cm-1": [39, 39, 43, 46, 50, 53, 54, 59, 60, 68, 69, 74, 78, 95, 118, 138, 140, 178, 189, 193], "permittivity_that_each_adds": [0.0, 0.0, 0.11, 0.28, 0.24, 1.28, 0.14, 0.07, 0.02, 0.0, 0.34, 0.0, 0.13, 0.09, 0.0, 0.05, 0.31, 0.1, 0.32, 0.1], "other_optical_frequencies_cm-1": [26, 30, 34, 39, 40, 44, 45, 48, 49, 50, 52, 57, 57, 60, 60, 65, 65, 72, 76, 76, 85, 93, 93, 95, 118, 136, 145, 162, 164, 179, 183, 194, 197, 199], "highest_polar_longitudinal_frequency_cm-1": 210}, "ground_state": {"method": "r²SCAN+rVV10", "program": "our DFT code", "energy_above_hull_meV_per_atom": 0, "magnetic_order_without_4f_moments": "none"}, "notes_on_the_results": {"notes": ["Of the 3.58 that the ions add to the mean permittivity, 1.28 comes from the vibration at 53 cm⁻¹ (kinetic energy 67% Cs and 29% Br), 0.34 from that at 69 cm⁻¹ (79% Br and 13% Er) and 0.32 from that at 189 cm⁻¹ (59% Br and 41% Er). The lowest vibration that adds 0.1 or more is at 43 cm⁻¹ (90% Cs), and adds 0.11. The polar vibrations' mean frequency, weighted by what each adds and taken over inverse squares, is 61 cm⁻¹.", "The lowest optical vibration's kinetic energy is 94% Br, and the highest one's 70% Br and 30% Er.", "The structure's symmetry forbids piezoelectricity.", "The remaining notes are on the crystal's structure and ground state.", "Learned potentials relaxed some other structures of this formula and put them higher, and DFT didn't calculate them, so one may still be lower."]}, "run_times": {"this_property": ["Our DFT code, r²SCAN+rVV10 finite-difference Γ-point phonons with their ground state (28 atoms, 3×3×3 k-mesh): 21 min on 16 vCPUs (AMD EPYC).", "Our DFT code, r²SCAN DFPT permittivity and Born charges with their ground state (28 atoms, 3×3×3 k-mesh): 4.5 min on 16 vCPUs (AMD EPYC).", "Together these used 6.7 vCPU-hours."]}}